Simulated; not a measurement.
{"formula": "Pd4AgGa", "space_group": "Cmmm", "property": "optical response and colour of a metal", "method": {"name": "r²SCAN", "program": "dft", "known_error": "In our tests on 21 metals, its reflectance near 633 nm missed the measured one by 4 percentage points in the median, but by 19 to 28 in copper, TiN and AuAl₂, and in an earlier test by 38 in VN."}, "notes": ["The spectrum is that of independent particles, without local fields or spin–orbit coupling. The free electrons' damping isn't calculated, but taken as 0.1 eV. The transitions between bands are smeared by 0.1 eV, and their lifetimes, which would smooth peaks and dips, are left out.", "A reflectance is a flat surface's at normal incidence, and the colour is that of its mirror reflection in daylight. They and ε are means over polarisations. The film is free-standing and has that mean ε, and the sunlight is AM1.5G. The sphere is far smaller than the wavelength, and a value for a range is a mean over photon energy.", "The lowest plasmon is taken as the first energy at which ε₁ rises through zero with an ε₂ under 2, or under 5 if that zero is sharp."], "values": {"unscreened_plasma_energy_of_free_electrons_eV": 5.55, "least_unscreened_plasma_energy_over_polarisations_eV": 4.8, "polarisation_of_plasmon_and_onset": "along a", "lowest_plasmon_eV": null, "interband_onset_eV": null, "reflectance_percent": {"450 nm": 51, "550 nm": 57, "633 nm": 63, "650 nm": 64}, "permittivity_at_633_nm": {"ε1": -9.0, "ε2": 16}, "interband_ε2": {"0.5 eV": 58, "0.75 eV": 39, "1 eV": 31, "1.25 eV": 24, "1.5 eV": 21, "2 eV": 15, "3 eV": 9.7, "5 eV": 5.5}, "plasmonic_quality_−ε1/ε2_at_633_nm": 0.57, "colour_CIELAB": {"L*": 81, "a*": 2, "b*": 6, "C*": 7}, "sunlight_absorbed_by_an_opaque_piece_percent": 34, "daylight_through_a_10_nm_film_percent": 31, "width_of_hyperbolic_range_eV": 0.0, "absorption_of_a_small_sphere_in_water_um2_per_um3": {"400 to 700 nm": 21, "700 to 1350 nm": 5.0}, "mean_interband_ε2_from_800_to_2500_nm": 32}, "structure": {"cell": {"a": 4.143, "b": 10.63, "c": 4.112}, "sites": [["Pd", "4i", 0, 0.3392, 0], ["Pd", "4j", 0, 0.162, 0.5], ["Ag", "2a", 0, 0, 0], ["Ga", "2c", 0.5, 0, 0.5]], "relaxed_in": "r²SCAN", "starting_structure": "a calculated one from the Alexandria database"}, "ground_state": {"method": "r²SCAN", "program": "dft", "energy_above_hull_meV_per_atom": 65, "magnetic_order": "none"}, "notes_on_the_results": {"notes": ["The free electrons' plasma energy is 5.55 eV (6.0 along a, 5.7 along b and 4.8 along c). The plasmon is given for light polarised along a, where the crystal conducts best. That polarisation's ε₁ first rises through zero at 7.16 eV, but with an ε₂ of 3.1 that is too damped to count as a plasmon. With such a loss a zero counts only if its width is under a fifth of its energy, and this one's width is 4.08 eV. That polarisation has no plasmon up to 24 eV.", "For light polarised along a, the ε₂ of the transitions between bands is already over 1 at 0.3 eV, the lowest energy that is looked at, so no onset is given.", "At 633 nm, depending on the polarisation, it reflects 61% along a, 67% along b and 62% along c, a contrast of 6 points.", "The absorption of a small sphere of it in water has no strong, clear peak between 0.5 and 5 eV, but rises to 81 μm² per μm³ by 5 eV. The sphere's plasmon needs ε₁ near −3.5 and a small ε₂.", "From 6.31 eV to 6.72 eV, ε₁ is negative for one polarisation and positive for another, and that is the widest of several such stretches. But to count as hyperbolic it has to be larger in size than ε₂ in both, and no such range is 0.05 eV wide. Within that stretch it comes nearest at 6.52 eV, where ε is −0.57 + 4.1i along a, 0.17 + 4.0i along b and −0.40 + 3.9i along c."]}, "run_times": {"this_property": ["r²SCAN single point with independent-particle optics (6 atoms, 672 k-points, 336-point k-mesh for the optics, 103 bands, k·p interpolation between the k-points): 72 s on 4 vCPUs (AMD EPYC)."]}}